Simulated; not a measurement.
{"formula": "CoNiIr4", "space_group": "Cmc2_1", "property": "plasma frequency and Fermi velocity", "method": {"name": "r²SCAN", "program": "The DFT code and BoltzTraP2 26.3.1", "known_error": "In our tests on 28 metals, its plasma frequencies missed the measured ones by 13% in the median and were mostly too high, most of all in the magnets Fe and FeSn, at 1.7 and 2.6 times the measured."}, "notes": ["BoltzTraP2 interpolated the bands from 5499 irreducible k-points. The sums over the Fermi surface are at 300 K, without spin–orbit coupling. The plasma frequency is Drude's, unscreened. All electrons are taken to have one mean free path λ, which isn't calculated. Correlations that make electrons heavier are left out.", "These are the figures of the magnetic order that is given, and can change much with that order.", "The remaining notes are on the crystal's structure and ground state.", "r²SCAN puts the magnetic metals Cr, Fe and Co too low in energy beside many of their compounds, so one that has been made can seem unstable, most of all where that element is among its competing phases.", "r²SCAN can give a metal moments that are too large, or that the real one lacks, and can choose the wrong order."], "structure": {"cell": {"a": 3.75, "b": 11.136, "c": 7.573}, "sites": [["Co", "4a", 0, 0.1653, 0], ["Ni", "4a", 0, 0.3342, 0.2497], ["Ir", "4a", 0, 0.0009, 0.7498], ["Ir", "4a", 0, 0.1712, 0.4995], ["Ir", "4a", 0, 0.3308, 0.7514], ["Ir", "4a", 0, 0.4997, 0.5002]], "relaxed_in": "r²SCAN", "starting_structure": "a calculated one from the Alexandria database"}, "values": {"plasma_frequency_eV": 2.75, "rms_fermi_velocity_1e5_m_per_s": 1.84, "resistivity_times_mean_free_path_1e-16_ohm_m2": 13.3, "lowest_plasma_frequency_eV": 2.52, "highest_plasma_frequency_eV": 2.88, "resistivity_times_mean_free_path_along_best_axis_1e-16_ohm_m2": 12.3, "resistivity_times_mean_free_path_along_worst_axis_1e-16_ohm_m2": 15.5}, "ground_state": {"method": "r²SCAN", "program": "dft", "energy_above_hull_meV_per_atom": 57, "magnetic_order": "antiferromagnetic"}, "notes_on_the_results": {"notes": ["The plasma frequency is 2.88 eV along a, 2.82 along c and 2.52 along b, with a root mean square of 2.75. On their own k-mesh, these sums have 1.12 states per eV and atom at the Fermi level.", "The resistivity times λ is 12.3 × 10⁻¹⁶ Ω m² along a, 12.6 along c and 15.5 along b, with a harmonic mean of 13.3."]}, "run_times": {"this_property": ["r²SCAN single point with band energies, 50 runs (24 atoms, 320 k-points, spin-polarised): from 77 s (bands at 50 k-points) to 5.5 min (bands at 160 k-points) on 16 vCPUs, summing to 2.7 h.", "BoltzTraP2, band interpolation and Boltzmann transport, 5 runs (24 atoms, 40 bands): from 6 s (50 irreducible k-points) to 36 s (2,052 irreducible k-points) on 4 vCPUs (Intel Xeon), summing to 69 s.", "BoltzTraP2, band interpolation and Boltzmann transport (24 atoms, 40 bands, 5,499 irreducible k-points): 2.1 min on 32 vCPUs (AMD EPYC).", "Together these used 45 vCPU-hours."]}}